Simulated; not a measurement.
{"formula": "Pr3Sb5O12", "space_group": "I-43m", "property": "band gap", "method": {"name": "HSE06, without phonons or spin–orbit coupling, but for the values that name the coupling", "program": "our DFT code"}, "notes": ["Real 4f levels can lie within the gap, and absorb light below it.", "The remaining notes are on the crystal's structure and ground state.", "Pr is calculated as trivalent, with its 4f electrons held in the core, so their moment and levels are left out. Its PAW file is pslibrary's, regenerated with an added f projector that was set by agreement with VASP.", "Pr's filled 4f level can really lie above the anions' bands, and narrow the gap greatly. Pr₂O₃'s measured optical gap is 3.9 eV (quoted by Boust et al., arXiv:2110.00400), while in our test HSE06 gave 5.3 with Pr's 4f shell frozen.", "The ground state's values with spin–orbit coupling are our DFT code's without it, plus the changes that VASP finds in r²SCAN, since our DFT code can't add it with our PAW files that hold 4f electrons in the core."], "values": {"band_gap_eV": 4.28, "gap_type": "direct", "valence_top_at": "N", "conduction_bottom_at": "N", "least_direct_gap_eV": 4.28, "band_gap_with_spin_orbit_eV": 4.26, "least_direct_gap_with_spin_orbit_eV": 4.26}, "structure": {"cell": {"a": 11.112}, "sites": [["Pr", "12d", 0.25, 0.5, 0], ["Sb", "8c", 0.2476, 0.2476, 0.2476], ["Sb", "12e", 0.2797, 0, 0], ["O", "24g", 0.0971, 0.0971, 0.3897], ["O", "24g", 0.138, 0.138, 0.6671]], "relaxed_in": "r²SCAN", "starting_structure": "a measured one from the Crystallography Open Database"}, "ground_state": {"method": "r²SCAN", "program": "our DFT code", "energy_above_hull_meV_per_atom": 0, "band_gap_eV": 3.65, "band_gap_with_spin_orbit_eV": 3.63, "magnetic_order_without_4f_moments": "none"}, "notes_on_the_results": {"notes": ["The gap with spin–orbit coupling is HSE06's, less the 0.02 eV that the coupling takes from the gap in VASP's r²SCAN on this structure. That is only an estimate. The least direct gap with it is estimated in the same way. The coupling can't be added in our DFT code, since our PAW files with 4f electrons in the core are only scalar-relativistic."], "on_the_method": {"known_error": "In our tests on crystals other than halides to which it gave 4 to 6 eV, HSE06 missed 14 measured band gaps by 0.4 eV on average, nearly always too narrow, and 28 edges of absorption by as much, either way."}}, "run_times": {"this_property": ["Our DFT code, HSE06 single point with band energies (40 atoms, 2×2×2 k-mesh, bands at 3 k-points): 3.9 min on 16 vCPUs (AMD EPYC)."]}}